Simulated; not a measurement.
{"formula": "CuInGaO4", "space_group": "R3m", "property": "magnetic ordering temperature, exchange couplings and magnons", "method": {"name": "r²SCAN+U (U = 3 eV on Cu) fit to collinear orders' energies, with a classical Monte Carlo", "program": "The DFT code and UppASD 6.0.2", "known_error": "Our tests had too few crystals with such spins to give its error."}, "notes": ["These values belong to the calculated collinear order, which may well not be the real one, and another order would have others.", "The couplings are from the energies of collinear orders, with the relaxed crystal held. 14 runs were made, in cells of up to 28 atoms. The k-meshes have 60 to 169 points.", "Without a U, this fit gave KCuF₃ five times its measured temperature, so with spins on Cu its temperatures may be far too high.", "The Curie–Weiss temperature is much rougher than an ordering temperature, and can have the wrong sign where couplings compete.", "A coupling's neighbours are the number of such pairs that an atom of its first site has, on average.", "With the same couplings, quantum spins S would have mean-field and Curie–Weiss temperatures (S + 1)/S times as large as these classical ones.", "With a U the couplings and magnons may still be too strong. Classical spins order too low, which can hide that in the temperature.", "The remaining notes are on the crystal's structure and ground state.", "In our tests on ten oxides and oxychlorides of divalent Cu, the gap in r²SCAN with a U missed measured ones by 0.4 eV on average, and was from 1.0 too narrow to 0.4 too wide.", "r²SCAN+U can choose the wrong magnetic order, or give one to a crystal that really has none."], "caution": "Some of these results are doubtful; see the notes after them.", "values": {"curie_temperature_K": 9.0, "mean_field_temperature_K": 17, "curie_weiss_temperature_K": 17, "model_keeps_the_order": true, "magnon_bandwidth_meV": 13, "mean_spins_with_what_they_induce_μB": {"Cu": 1.0}, "chief_couplings": [{"pair": "Cu–Cu", "distance_Å": 3.4, "neighbours": 6, "J_meV": 0.7}, {"pair": "Cu–Cu", "distance_Å": 6.8, "neighbours": 6, "J_meV": 0.04}]}, "structure": {"cell": {"a": 3.4, "c": 24.232}, "sites": [["Cu", "3a", 0, 0, 0], ["In", "3a", 0, 0, 0.2147], ["Ga", "3a", 0, 0, 0.425], ["O", "3a", 0, 0, 0.0874], ["O", "3a", 0, 0, 0.3466], ["O", "3a", 0, 0, 0.5033], ["O", "3a", 0, 0, 0.9204]], "relaxed_in": "r²SCAN+U (U = 3 eV on Cu)", "starting_structure": "a calculated one from the Alexandria database"}, "ground_state": {"method": "r²SCAN+U", "program": "dft", "energy_above_hull_meV_per_atom": 68, "magnetic_order": "ferromagnetic", "kind_of_order_is_decided_in_this_method": false}, "notes_on_the_results": {"notes": ["They are fitted to E = −Σ J e·e over pairs of unit vectors, so a positive J favours parallel spins. There are 4 couplings, out to 8.3 Å, which take in those of longer bonds. Of the couplings, 2 are too small to tell from none, and taken as none. The fit misses the energies by 0.06 meV per spin, where those energies span 3.1 meV per spin. So large a misfit could hide weak couplings that matter, so the results are rough.", "All of one atom's couplings add up to: Cu +4.47 meV.", "In the model this order is stable against every small turn, so no spiral, canting or other order lies lower.", "In one direction its order has next to no stiffness, since its layers or chains are hardly coupled or since couplings cancel, and a lone layer or chain of such spins never quite orders. So the Monte Carlo's figure is only an estimate: the temperature at which the order spreads across the finite sample that was simulated, or across one of its layers. Whether and where the real crystal orders would depend on its anisotropy and on quantum fluctuations, which are left out.", "The magnons are from linear spin-wave theory without anisotropy, and some spins twist almost freely, at least in one direction, so no stiffness is given for the long waves.", "The remaining notes are on the crystal's structure and ground state.", "The magnetic order is undecided, since the lowest states are too close to rank with confidence."]}, "run_times": {"this_property": ["r²SCAN+U single point, 4 runs (14 atoms, spin-polarised): from 30 s (169 k-points) to 44 s (120 k-points) on 4 vCPUs (Intel Xeon), summing to 2.4 min.", "r²SCAN+U single point, 10 runs (spin-polarised): from 8 s (14 atoms, 135 k-points) to 45 s (28 atoms, 60 k-points) on 16 vCPUs, summing to 3.7 min.", "UppASD, classical Heisenberg Monte Carlo temperature scan with the model's ground state and spin waves (1 spin and 6 couplings per cell, supercells of some thousands of spins): 27 s on 16 vCPUs (AMD EPYC).", "Together these used 75 vCPU-minutes."]}}